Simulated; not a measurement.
{"formula": "RbNaY2F8", "space_group": "Pmmm", "property": "relaxed structure and formation energy", "method": {"name": "r²SCAN", "program": "dft", "known_error": "On oxides and halides in our tests, it missed measured formation enthalpies by 0.07 eV per atom and volumes by 1% on average. Its competing phases and elements may have used any of our builds. Put on one zero, their energies agreed within 0.13 meV per atom in nine of ten, but about one magnetic run in fifty ended in another state."}, "notes": ["A learned potential took the relaxation's first steps, and DFT finished it. No distortion of lower symmetry was looked for, except any that an order of spins or orbitals brings, so the crystal may be unstable against one.", "The hull is built from a list of measured and predicted phases of these elements, in the same method. Most of those were relaxed by a learned potential and then loosely by DFT, which in a few left the potential's cell as it was.", "In our tests the cohesive energies of 22 transition metals missed by 0.4 eV per atom on average, and a compound carries its elements' errors in proportion.", "A label such as F1 counts that element's sites, in the structure's order.", "The formation energy is relative to bcc Rb, bcc Na, hcp Y (ferromagnetic in r²SCAN, unlike the real metal; the moments lower that metal by about 40 meV per Y atom) and F₂ molecules.", "Our list of phases has no other structure of this formula, so none was compared.", "The gap of a halide in r²SCAN is typically 25 to 35% too narrow, by our tests."], "values": {"formation_energy_eV_per_atom": -3.942, "energy_above_hull_meV_per_atom": 66, "cohesive_energy_eV_per_atom": 5.37, "band_gap_eV": 7.19, "gap_is_direct": false, "least_direct_gap_eV": 7.55, "density_g_per_cm3": 4.07, "volume_Å3_per_atom": 14.88, "magnetic_order": "none", "dimensions_of_bonding": 3, "is_polar": false, "nearest_neighbours_Å": {"Y–F": 2.29, "Na–F": 2.53, "Rb–F": 2.66}, "neighbours": {"Rb": "8 F (4 at 2.66 and 4 at 2.69 Å) [distorted RbF₈ cube]", "Na": "8 F (4 at 2.53 and 4 at 2.57 Å) [distorted NaF₈ cube]", "Y": "8 F (2 at 2.29 and 6 at 2.30 Å) [YF₈ cube]", "F1": "2 Y at 2.30 Å (117° apart) and 2 Rb at 2.66 Å", "F2": "2 Y at 2.29 Å (109° apart) and 2 Na at 2.57 Å", "F3": "2 Y at 2.30 Å (113° apart), 1 Na at 2.53 Å and 1 Rb at 2.69 Å"}, "shortest_distances_of_other_pairs_Å": {"Y–Y": 3.74, "Rb–Na": 3.83, "Rb–Rb": 3.85, "Na–Na": 3.85}, "lowest_mixture_of_other_formulas": [{"formula": "NaYF4", "space_group": "P3", "share_of_atoms": 0.5, "formation_energy_eV_per_atom": -4.011, "structure_is_from": "the Materials Project"}, {"formula": "Rb2YF5", "space_group": "Pnma", "share_of_atoms": 0.267, "formation_energy_eV_per_atom": -3.746, "structure_is_by_analogy": true}, {"formula": "RbY3F10", "space_group": "P6_3mc", "share_of_atoms": 0.233, "formation_energy_eV_per_atom": -4.303}], "energy_above_that_mixture_meV_per_atom": 66}, "structure": {"cell": {"a": 3.845, "b": 6.069, "c": 7.654}, "sites": [["Rb", "1a", 0, 0, 0], ["Na", "1c", 0, 0, 0.5], ["Y", "2t", 0.5, 0.5, 0.256], ["F", "2o", 0.5, 0.302, 0], ["F", "2p", 0.5, 0.2815, 0.5], ["F", "4u", 0, 0.2925, 0.2643]], "relaxed_in": "r²SCAN", "before_relaxation": {"source": "a calculated one from the Alexandria database", "space_group": "Pmmm", "cell": {"a": 3.895, "b": 6.153, "c": 7.75}, "sites": [["Rb", "1a", 0, 0, 0], ["Na", "1c", 0, 0, 0.5], ["Y", "2t", 0.5, 0.5, 0.2556], ["F", "2o", 0.5, 0.3019, 0], ["F", "2p", 0.5, 0.2829, 0.5], ["F", "4u", 0, 0.2931, 0.2637]]}}, "notes_on_the_results": {"notes": ["Through its 8 F, Na shares edges with 2 Na and 8 Y. Through its 8 F, Y shares edges with 4 Na and 4 Y. That count leaves out Rb.", "No moments survive from a start with parallel spins.", "The band gap is indirect, from the zone-boundary point k = (0.5, 0, 0) to Γ. The least direct gap lies at Γ. Here k is in the reciprocal axes of the conventional cell."]}, "run_times": {"relaxation_and_ground_state": ["The learned potential PET-MAD, first guess at the structure, which DFT may not use (12 atoms): 12 s on 4 vCPUs (AMD EPYC).", "r²SCAN single point, 2 runs (12 atoms): 16 s (224 k-points) and 21 s (48 k-points, spin-polarised) on 4 vCPUs (Intel Xeon).", "r²SCAN relaxation (12 atoms, 48 k-points, 3 steps): 15 s on 4 vCPUs (Intel Xeon).", "r²SCAN single point with band energies, 3 runs (12 atoms, 48 k-points): from 11 s (bands at 18 k-points) to 31 s (bands at 88 k-points) on 4 vCPUs (Intel Xeon), summing to 53 s.", "Together these used 7.8 vCPU-minutes."]}}